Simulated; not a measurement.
{"formula": "Cs2CrO4", "space_group": "Pnma", "property": "relaxed structure and ground state", "method": {"name": "AM05", "program": "VASP 6.6.1", "in_general": "The crystal is relaxed with density functional theory in VASP, a plane-wave PAW code, using AM05, a GGA functional, with spin. DFT starts from a learned potential's guess (PET-MAD or PET-OMat) where that lies near the starting structure, and from the starting structure too where the guess goes far. A few collinear magnetic orders are tried wherever a moment survives, and the relaxation keeps the starting symmetry unless such an order lowers it. All this is at 0 K, for perfectly ordered crystals, without zero-point energy, spin–orbit coupling, a Hubbard U or long-range dispersion forces. VASP gives the energies, forces and stresses, and our own optimiser moves the atoms and the cell, with the stress corrected for the finite cutoff."}, "structure": {"cell": {"a": 8.511, "b": 6.332, "c": 11.332}, "sites": [["Cs", "4c", 0.0119, 0.25, 0.1945], ["Cs", "4c", 0.3303, 0.25, 0.914], ["Cr", "4c", 0.2678, 0.25, 0.5791], ["O", "4c", 0.2087, 0.25, 0.4403], ["O", "4c", 0.4604, 0.25, 0.5838], ["O", "8d", 0.2, 0.0368, 0.645]], "relaxed_in": "AM05", "starting_structure": "a measured one from the Crystallography Open Database", "before_relaxation": {"space_group": "Pnma", "cell": {"a": 8.363, "b": 6.226, "c": 11.135}, "sites": [["Cs", "4c", 0.019, 0.25, 0.2], ["Cs", "4c", 0.322, 0.25, 0.917], ["Cr", "4c", 0.242, 0.25, 0.583], ["O", "4c", 0.178, 0.25, 0.447], ["O", "4c", 0.433, 0.25, 0.583], ["O", "8d", 0.178, 0.039, 0.65]]}}, "values": {"volume_Å3_per_atom": 21.81, "density_g_per_cm3": 4.15, "band_gap_eV": 3.2, "least_direct_gap_eV": 3.21, "magnetic_order": "none"}, "measured": ["Measured at an unlisted temperature: a = 8.363 Å, b = 6.226 Å and c = 11.135 Å (Miller, Zeitschrift für Kristallographie, 1938; COD 1010443). Cells that old were often given in kX units, and so may be 0.2% too short. The relaxed volume is 5.3% larger. In the measured cell, the relaxed fractional coordinates put every atom within 0.27 Å of its measured place."], "notes_on_the_results": {"notes": ["Relaxed Cs₂CrO₄: space group Pnma, 28 atoms in the primitive cell, 21.81 Å³ per atom, 4.15 g/cm³", "Neighbours: Cs1 has 9 O at 3.00 to 3.41 Å. Cs2 has 10 O at 3.15 to 3.62 Å [1 more O at 3.90 Å]. Cr has 4 O (1 at 1.64 and 3 at 1.65 Å) [CrO₄ tetrahedron]. O1 has 1 Cr at 1.65 Å and 5 Cs at 3.00 to 3.62 Å. O2 has 1 Cr at 1.64 Å and 4 Cs (1 at 3.15, 1 at 3.18 and 2 at 3.41 Å). O3 has 1 Cr at 1.65 Å and 5 Cs at 3.10 to 3.51 Å. The shortest Cs–Cr distance is 3.72 Å.", "DFT ends in this structure both from the starting structure and from a learned potential's guess.", "Elemental O couldn't be calculated in AM05, so there is no formation energy.", "Magnetism: no moments survive from a start with parallel spins.", "Band gap (AM05): 3.20 eV, indirect, from a point near k = (0, 0.27, 0) to Γ. At their nearest, the two edges' k-points lie 0.27 Å⁻¹ apart. The least direct gap is 3.21 eV, at Γ. Here k is in the reciprocal axes of the conventional cell."]}, "run_times": {"this_calculation": ["The learned potential PET-OMat, first guess at the structure, which DFT may not use (28 atoms): 9 s on 4 vCPUs (AMD EPYC).", "VASP, AM05 single point, 3 runs (28 atoms): from 2.2 min (12 k-points, spin-polarised, light settings) to 3.5 min (36 k-points) on 32 vCPUs (AMD EPYC), summing to 9.1 min.", "The learned potential PET-OMat, finite-difference Hessian to precondition DFT's relaxation, 2 runs (28 atoms): 11 to 13 s each on 4 vCPUs (AMD EPYC).", "VASP, AM05 relaxation, 2 runs (28 atoms): 10 min (12 k-points, 3 steps) and 16 min (8 k-points, 7 steps) on 32 vCPUs (AMD EPYC).", "VASP, AM05 single point with band energies (28 atoms, 18 k-points, bands at 78 k-points): 12 min on 32 vCPUs (AMD EPYC).", "Together these used 25 vCPU-hours."]}}